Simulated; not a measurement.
{"title": "an adsorbed RuO taking Cl from the terrace, and leaving as RuOCl, on Ru(10-10) with 1 Cl on the cell's terrace", "sort": "a metal adatom's uptake of a ligand, and its desorption", "process": "chemical etching, by neutral molecules or atoms in a vacuum, with no ions, light or solvent", "equation": "*RuO + *Cl → RuOCl(g)", "notation": "A star marks an atom or group that is bound to the metal, and (g) one molecule in the gas. The adatom is written with every ligand that touches it, whether or not that also touches the terrace.", "surface": "Ru(10-10), with one Ru adatom as *RuO, and 1 further Cl on the terrace in each cell (1.1 per nm²). A learned potential relaxed 240 arrangements, and DFT 3 of the lowest that have just those ligands on the adatom, a further Cl near it and a whole terrace. The lowest that kept those ligands and the terrace in DFT is used, and another form may be lower.", "series": [{"series": "A metal's adatom takes a ligand from the terrace and desorbs (the element that it takes: Cl; the atoms of that element that it already has: 0; its other ligands, which are O atoms: 1; the atoms of that element on the cell's terrace: 1)", "what_changes": "the metal and its face", "here": "Ru on Ru(10-10)"}, {"series": "A metal's adatom takes a ligand from the terrace and desorbs (the metal and its face: Ru on Ru(10-10); the atoms of that element that it already has: 0; its other ligands, which are O atoms: 1; the atoms of that element on the cell's terrace: 1)", "what_changes": "the element that it takes", "here": "Cl"}, {"series": "A metal's adatom takes a ligand from the terrace and desorbs (the metal and its face: Ru on Ru(10-10); the element that it takes: Cl; its other ligands, which are O atoms: 1; the atoms of that element on the cell's terrace: 1)", "what_changes": "the atoms of that element that it already has", "here": 0}, {"series": "A metal's adatom takes a ligand from the terrace and desorbs (the metal and its face: Ru on Ru(10-10); the element that it takes: Cl; the atoms of that element that it already has: 0; the atoms of that element on the cell's terrace: 1)", "what_changes": "its other ligands, which are O atoms", "here": 1}, {"series": "A metal's adatom takes a ligand from the terrace and desorbs (the metal and its face: Ru on Ru(10-10); the element that it takes: Cl; the atoms of that element that it already has: 0; its other ligands, which are O atoms: 1)", "what_changes": "the atoms of that element on the cell's terrace", "here": 1}], "method": {"slab": "The slab was cut from the bulk crystal, with 8 atomic layers. The lowest 4 are held at the bulk's places. For this record DFT relaxed all but the 32 held atoms of the slab's 67 (Ru₆₅OCl), in a periodic cell of 10.79 by 10.07 Å at 122° (0.92 nm²) that is 22.5 Å high.", "dft": "Plane-wave PAW DFT, with a cutoff of 540 eV (around which the plane waves fade out), a 3×3 mesh of k-points centred on Γ, Gaussian smearing of 0.2 eV and a dipole correction. Each gas is one molecule in a box, at the same cutoff. Structures were converged on r²SCAN+rVV10's own forces, to 0.03 eV/Å unless a doubt says otherwise, by our optimiser, in which a learned potential only chooses the next point. Each energy is then a single point with a search for lower electronic states, magnetic ones included.", "search": "Paths were searched with the potential PET-MAD (PET-MAD-S 1.6, learned from r²SCAN without spin), with D3(BJ) added. From 2 choices of reacting atoms it relaxed 98 poses with the bonds half made, tried to climb from 11 of them to saddles, and drove the bonds from 10 other starts, and found 10 paths, repeats included. The choices were of these sorts: with Cl pulled along the terrace; with Cl pulled off the terrace. 3 of the lowest paths were then tried in DFT. The record gives the lowest, preferring those without side reactions. Each saddle has a negative curvature in DFT, and was followed down on both sides. A lower path, or another reaction altogether, may exist. Beside those counts, a second search from 27 new starts, with another learned potential, offered DFT one further path. Lastly, a learned potential tried 250 hops, turns and uptakes, in search of a lower route, with any minima that the terrace's symmetry or an exchange of like atoms relates taken as one. That gave none that DFT confirmed as clearly lower.", "zero_point_terms": "They are harmonic, from the vibrations of 8 atoms at and around the reacting bonds, with all the others held."}, "known_errors": ["This sort of step hasn't been checked against measurements. In a related check of 14 measured bonds of H, O, Cl and I atoms to metals, r²SCAN+rVV10 overbound by a mean 12% (28% in the four with a halogen), where RPBE erred by 5%.", "In 25 such steps whose site and path were searched again, from other seeds and harder, the barrier moved by a mean 0.09 eV (16%). It fell by 0.1 to 0.2 eV in four, and rose by 0.1 to 0.5 eV in six. ", "Energies are electronic ones, extrapolated to no smearing, with no zero-point, thermal or entropy terms and no spin–orbit coupling. They hold for this slab and coverage, and the slab's size wasn't varied for this case.", "The adatom stands for one that a step edge, an ion or earlier etching has supplied, and the cost of making it isn't included. Real metals often etch through a thicker reacted layer, or as dimers and trimers, which weren't calculated."], "doubts": ["The leaving molecule has an open shell, for which semilocal DFT without spin–orbit coupling is less sure. That bears only on the energies to the gas.", "Some of these results are doubtful; see the notes after them."], "reacting_bonds": {"mechanism_searched": "The adatom binds one more Cl, which may also stay bound to the terrace. The path ends at the adsorbed RuOCl, if that has a minimum, and the desorption is then given only as an energy.", "bonds_to_form": ["Ru65–Cl67"], "bonds_free_to_break_or_stay": ["Ru58–Cl67", "Ru64–Cl67"]}, "outcome": "One saddle was found on the path. The step's largest rise is from the path's end to the products apart. The barrier's saddle is that of the approach across the terrace, with the new bond's atoms still 3.3 Å apart. At the path's end the new ligand is on 2 terrace atoms.", "values": [{"quantity": "barrier", "definition": "The energy of the saddle less that of the surface before the step.", "eV": {"r²SCAN+rVV10": 0.44, "rev-vdW-DF2": 0.45, "RPBE": 0.41}, "agreement": "The slab's 2 methods with dispersion span 0.01 eV, or 2% of r²SCAN+rVV10's value.", "zero_point_term_to_add_eV": {"r²SCAN+rVV10": -0.01}}, {"quantity": "reverse barrier", "definition": "The energy of the saddle less that of the path's end.", "eV": {"r²SCAN+rVV10": 0.48, "rev-vdW-DF2": 0.45, "RPBE": 0.35}, "agreement": "The slab's 2 methods with dispersion span 0.03 eV, or 6% of r²SCAN+rVV10's value.", "zero_point_term_to_add_eV": {"r²SCAN+rVV10": -0.01}}, {"quantity": "largest rise", "definition": "Each method's own largest rise from one state to a later one, between the reactants and the products, among the states that it calculated. In r²SCAN+rVV10 it's from the path's end to the products apart.", "eV": {"r²SCAN+rVV10": 6.54, "rev-vdW-DF2": 6.61, "RPBE": 5.09}, "agreement": "The slab's 2 methods with dispersion span 0.07 eV, or 1% of r²SCAN+rVV10's value.", "zero_point_term_to_add_eV": {"r²SCAN+rVV10": -0.04}}, {"quantity": "reaction energy", "definition": "The energy of the products apart less that of the surface before the step. It's negative where the step releases energy. The surface after was relaxed from this path's end, and may not be in its lowest form.", "eV": {"r²SCAN+rVV10": 6.49, "rev-vdW-DF2": 6.61, "RPBE": 5.09}, "agreement": "The slab's 2 methods with dispersion agree on the sign, and span 0.12 eV, or 2% of r²SCAN+rVV10's value. RPBE, without dispersion, has the same sign as r²SCAN+rVV10.", "zero_point_term_to_add_eV": {"r²SCAN+rVV10": -0.04}}, {"quantity": "reaction energy before anything leaves", "definition": "The energy of the path's end less that of the surface before the step. The path's end may not be the adsorbed product's lowest form.", "eV": {"r²SCAN+rVV10": -0.04, "rev-vdW-DF2": 0.0, "RPBE": 0.06}, "zero_point_term_to_add_eV": {"r²SCAN+rVV10": 0.0}}, {"quantity": "desorption energy of what leaves", "definition": "The energy of the products apart less that of the path's end. It includes the surface's relaxation afterwards, and no barrier to it was searched for. The path's end may not be the adsorbed product's lowest form.", "eV": {"r²SCAN+rVV10": 6.54, "rev-vdW-DF2": 6.61, "RPBE": 5.03}, "agreement": "The slab's 2 methods with dispersion agree on the sign, and span 0.07 eV, or 1% of r²SCAN+rVV10's value. RPBE, without dispersion, has the same sign as r²SCAN+rVV10.", "zero_point_term_to_add_eV": {"r²SCAN+rVV10": -0.04}}, {"quantity": "reaction energy to the lowest adsorbed product found", "definition": "The energy of the lowest adsorbed product of a separate search, to which no path was calculated, less that of the surface before the step. In it the adatom is on 4 terrace atoms, and has O at 1.96 Å (on 2 terrace atoms) and Cl at 2.40 Å (on 2 terrace atoms).", "eV": {"r²SCAN+rVV10": -0.43, "rev-vdW-DF2": -0.4, "RPBE": -0.32}, "agreement": "The slab's 2 methods with dispersion agree on the sign, and span 0.03 eV, or 7% of r²SCAN+rVV10's value. RPBE, without dispersion, has the same sign as r²SCAN+rVV10."}, {"quantity": "desorption energy from the lowest adsorbed product found", "definition": "The energy of the products apart less that of this adsorbed product. No barrier to it was searched for.", "eV": {"r²SCAN+rVV10": 6.92, "rev-vdW-DF2": 7.01, "RPBE": 5.41}, "agreement": "The slab's 2 methods with dispersion agree on the sign, and span 0.09 eV, or 1% of r²SCAN+rVV10's value. RPBE, without dispersion, has the same sign as r²SCAN+rVV10."}], "rate_constants": {"about": "log₁₀ of rates in s⁻¹ over one saddle at one site, by harmonic transition-state theory. Each takes its method's energies, and r²SCAN+rVV10's quantum vibrations of the atoms that the zero-point terms cover, with those under 50 cm⁻¹ raised to that. The spread is that of the methods with dispersion. It isn't the whole error, since tunnelling, other paths, anharmonic motion and the other atoms' entropy are left out. None is given where a barrier is too low for the theory, or from a molecule that the method binds by under 3kT. They haven't been checked against measurements, and aren't rates of growth or etching.", "tables": [{"of": "From the surface before the step over the saddle. The products lie above this saddle, so the whole step can be far slower.", "rates": [{"celsius": 25, "log10_per_second": {"r²SCAN+rVV10": 5.3, "rev-vdW-DF2": 5.1, "RPBE": 5.7}, "spread_in_decades": 0.2}, {"celsius": 250, "log10_per_second": {"r²SCAN+rVV10": 8.5, "rev-vdW-DF2": 8.4, "RPBE": 8.7}, "spread_in_decades": 0.1}, {"celsius": 600, "log10_per_second": {"r²SCAN+rVV10": 10.1, "rev-vdW-DF2": 10.1, "RPBE": 10.3}, "spread_in_decades": 0.0}]}, {"of": "Backwards from the path's end over the saddle.", "rates": [{"celsius": 25, "log10_per_second": {"r²SCAN+rVV10": 4.9, "rev-vdW-DF2": 5.4, "RPBE": 7.1}, "spread_in_decades": 0.5}, {"celsius": 250, "log10_per_second": {"r²SCAN+rVV10": 8.4, "rev-vdW-DF2": 8.7, "RPBE": 9.6}, "spread_in_decades": 0.3}, {"celsius": 600, "log10_per_second": {"r²SCAN+rVV10": 10.2, "rev-vdW-DF2": 10.4, "RPBE": 11.0}, "spread_in_decades": 0.2}]}]}, "notes": ["In rev-vdW-DF2 the atoms' moments differ much from r²SCAN+rVV10's in the surface before the step, the saddle, the path's end, the surface after the step and the leaving gas.", "In RPBE the atoms' moments differ much from r²SCAN+rVV10's in the surface before the step, the saddle, the path's end and the surface after the step."], "states": {"about": "All of these are r²SCAN+rVV10's, unless a key names another method. An atom's number is its place in the cell, and a bonded neighbour is any atom within about 1.3 times the sum of the covalent radii, which at a saddle can be a mere contact. Energies count from the surface before the step, with any arriving gas far away. An imaginary wavenumber is from DFT's curvature along a direction that the optimiser's model gave, so its size is a lower limit. Atoms' moments are Hirshfeld's. Where a molecule has no bound empty level, its LUMO is a state of its box. A d band's centre is taken from 10 eV below the Fermi level to 5 eV above. The dipole is the whole cell's, and is positive where its positive end is on top.", "in_order": [{"state": "the surface before the step", "is": "a minimum", "energy_eV": 0.0, "lengths_Å": {"Ru65–Cl67": 4.51, "Ru58–Cl67": 2.4, "Ru64–Cl67": 2.39}, "bonded_neighbours_Å": {"Ru58": "Cl67 2.40, 8 Ru at 2.61 to 2.73", "Ru64": "Cl67 2.39, 8 Ru at 2.61 to 2.74", "Ru65": "O66 2.04, Ru53 2.48, Ru61 2.51, Ru60 2.56, Ru55 2.57", "Cl67": "Ru64 2.39, Ru58 2.40"}, "bader_charges_e": {"Ru58": 0.14, "Ru64": 0.14, "Ru65": 0.32, "Cl67": -0.49}, "moments_muB": {"cell": 0.01, "Ru58": 0.47, "Ru64": -0.57, "Ru65": -1.18, "Cl67": 0.0}, "work_function_eV": 4.93, "d_band_centres_from_the_fermi_level_eV": {"Ru58": -1.75, "Ru64": -1.79, "Ru65": -1.48}, "cell's_moment_by_method_muB": {"r²SCAN+rVV10": 0.0, "rev-vdW-DF2": 0.0, "RPBE": 0.0}, "dipole_e_Å": -0.03}, {"state": "the path's start", "is": "a minimum", "energy_eV": 0.0, "lengths_Å": {"Ru65–Cl67": 4.53, "Ru58–Cl67": 2.4, "Ru64–Cl67": 2.39}}, {"state": "the saddle", "is": "a saddle", "energy_eV": 0.44, "lengths_Å": {"Ru65–Cl67": 3.33, "Ru58–Cl67": 2.3, "Ru64–Cl67": 3.31}, "angles_deg": {"Ru58–Cl67–Ru65": 77, "Ru64–Cl67–Ru65": 122}, "imaginary_wavenumber_per_cm": 91, "bonded_neighbours_Å": {"Ru58": "Cl67 2.30, 8 Ru at 2.58 to 2.73", "Ru64": "8 Ru at 2.58 to 2.70", "Ru65": "O66 2.05, Ru53 2.47, Ru61 2.51, Ru60 2.58, Ru55 2.60", "Cl67": "Ru58 2.30"}, "bader_charges_e": {"Ru58": 0.18, "Ru64": 0.02, "Ru65": 0.38, "Cl67": -0.51}, "moments_muB": {"cell": -0.44, "Ru58": 0.35, "Ru64": -0.62, "Ru65": -1.3, "Cl67": 0.03}, "work_function_eV": 5.06, "dipole_e_Å": -0.09}, {"state": "the path's end", "is": "a minimum", "energy_eV": -0.04, "lengths_Å": {"Ru65–Cl67": 2.51, "Ru58–Cl67": 2.53, "Ru64–Cl67": 4.62}, "bonded_neighbours_Å": {"Ru58": "Cl67 2.53, 8 Ru at 2.62 to 2.71", "Ru64": "8 Ru at 2.58 to 2.71", "Ru65": "O66 2.03, Ru61 2.49, Ru53 2.50, Ru55 2.57, Ru60 2.60, Cl67 2.51", "Cl67": "Ru60 2.47, Ru65 2.51, Ru58 2.53"}, "bader_charges_e": {"Ru58": 0.1, "Ru64": -0.03, "Ru65": 0.46, "Cl67": -0.51}, "moments_muB": {"cell": 0.24, "Ru58": 0.48, "Ru64": -0.66, "Ru65": -1.08, "Cl67": -0.01}, "work_function_eV": 4.86, "dipole_e_Å": 0.01, "other_bonds_since_the_reactants": "Ru60–Cl67 formed"}, {"state": "the surface after the step", "is": "a minimum", "bonded_neighbours_Å": {"Ru58": "8 Ru at 2.60 to 2.70", "Ru64": "8 Ru at 2.60 to 2.70"}, "bader_charges_e": {"Ru58": -0.05, "Ru64": -0.05}, "moments_muB": {"cell": 0.0, "Ru58": 0.77, "Ru64": -0.77}, "work_function_eV": 4.86, "cell's_moment_by_method_muB": {"r²SCAN+rVV10": 0.0, "rev-vdW-DF2": 0.0, "RPBE": 0.0}, "dipole_e_Å": 0.01}, {"state": "the leaving gas", "is": "a molecule of RuOCl", "lengths_Å": {"Ru65–Cl67": 2.22}, "bonded_neighbours_Å": {"Ru65": "O66 1.68, Cl67 2.22", "Cl67": "Ru65 2.22"}, "bader_charges_e": {"Ru65": 1.12, "Cl67": -0.47}, "moments_muB": {"molecule": 3.0, "Ru65": 2.41, "O66": 0.5}, "homo_lumo_gap_eV": {"r²SCAN+rVV10": 1.51}}]}, "structures": {"about": "Positions in Å of the reacting groups and the atoms that hold them, with the vacuum along +z. The minima and saddles are r²SCAN+rVV10's. The slab is periodic in its plane, so two bonded atoms may be printed a cell apart.", "the path's start": "Ru53 -1.36 5.29 12.95; Ru55 1.36 5.32 13.03; Ru58 -2.71 3.18 13.77; Ru59 -2.67 7.40 13.82; Ru60 0.02 3.20 13.73; Ru61 0.00 7.45 13.76; Ru64 -5.38 3.19 13.74; Ru65 -0.15 5.34 15.12; O66 -1.31 7.01 15.26; Cl67 -4.08 3.16 15.74", "the saddle": "Ru53 -1.36 5.30 12.95; Ru55 1.36 5.32 13.05; Ru58 -2.70 3.14 13.76; Ru59 -2.68 7.41 13.82; Ru60 0.02 3.19 13.71; Ru61 0.01 7.44 13.78; Ru64 -5.40 3.20 13.70; Ru65 -0.20 5.33 15.13; O66 -1.33 7.04 15.25; Cl67 -3.04 3.78 15.94", "the path's end": "Ru53 -1.35 5.32 12.95; Ru55 1.35 5.31 13.03; Ru58 -2.70 3.16 13.73; Ru59 -2.68 7.41 13.83; Ru60 0.00 3.21 13.75; Ru61 0.02 7.48 13.76; Ru64 -5.41 3.19 13.69; Ru65 -0.13 5.41 15.14; O66 -1.30 7.06 15.24; Cl67 -1.32 3.31 15.83"}, "notes_on_the_results": {"doubts": ["In r²SCAN+rVV10 this slab is slightly lower with weak magnetic moments, which are probably an artefact of the functional.", "The program warned of the electronic state or energy of the path's start (unconfirmed state)."]}, "run_times": ["search for an adatom's site with the learned potential PET-MAD and D3(BJ), 2 runs (67 atoms): 986 to 1,551 s each on 16 vCPUs (AMD EPYC).", "r²SCAN+rVV10 relaxation, with the learned potential PET-MAD choosing the steps, 11 runs (64 to 67 atoms): 203 to 2,883 s each on 16 vCPUs (AMD EPYC, AMD EPYC 9755, Intel Xeon, Intel Xeon 6975P-C).", "r²SCAN+rVV10 single point, with a search for lower electronic states, 14 runs (64 to 67 atoms): 1,655 to 7,522 s each on 16 vCPUs (AMD EPYC, AMD EPYC 9755, Intel Xeon, Intel Xeon 6975P-C).", "r²SCAN+rVV10 relaxations of a molecule in the DFT code, from several shapes and spins (3 atoms): 1,505 s on 8 vCPUs (AMD EPYC).", "search for the step's paths with the learned potential PET-MAD and D3(BJ) (67 atoms): 1,532 s on 16 vCPUs (Intel Xeon).", "starts for a second search with the learned potential PET-MAD and D3(BJ) (67 atoms): 265 s on 8 vCPUs (Intel Xeon).", "searches for saddles and their ends with a learned potential, and not DFT, 6 runs (67 atoms): 23 to 66 s each on one shared H100.", "single points on a second search's paths with the learned potential PET-MAD and D3(BJ) (67 atoms): 29 s on 4 vCPUs (Intel Xeon).", "r²SCAN+rVV10 search for saddles and their ends in the DFT code, with the learned potential PET-MAD choosing the steps (67 atoms): 4,535 s on 16 vCPUs (Intel Xeon).", "r²SCAN+rVV10 relaxation of a molecule in the DFT code, with the learned potential PET-MAD choosing the steps, 4 runs (3 atoms): 154 to 385 s each on 8 vCPUs (AMD EPYC, AMD EPYC 9755, Intel Xeon 6975P-C).", "r²SCAN+rVV10 single point of a molecule in the DFT code, with a search for lower electronic states, 3 runs (3 atoms): 77 to 139 s each on 8 vCPUs (AMD EPYC, AMD EPYC 9755, Intel Xeon 6975P-C).", "rev-vdW-DF2 single point of a molecule in the DFT code, with a search for lower electronic states (3 atoms): 84 s on 8 vCPUs (AMD EPYC 9755).", "RPBE single point of a molecule in the DFT code, with a search for lower electronic states (3 atoms): 29 s on 8 vCPUs (AMD EPYC 9755).", "rev-vdW-DF2 single point, with a search for lower electronic states, 2 runs (67 atoms): 281 to 409 s each on 16 vCPUs (AMD EPYC, Intel Xeon 6975P-C).", "RPBE single point, with a search for lower electronic states, 2 runs (67 atoms): 401 to 471 s each on 16 vCPUs (Intel Xeon, Intel Xeon 6975P-C).", "rev-vdW-DF2 single points on 3 structures in the DFT code, with a search for lower electronic states (67 atoms): 760 s on 16 vCPUs (AMD EPYC).", "RPBE single points on 3 structures in the DFT code, with a search for lower electronic states (67 atoms): 1,468 s on 16 vCPUs (Intel Xeon 6975P-C).", "r²SCAN+rVV10 force constants by finite differences in the DFT code, 4 runs (64 to 67 atoms): 3,236 to 6,003 s each on 16 vCPUs (Intel Xeon).", "r²SCAN+rVV10 force constants by finite differences in the DFT code (3 atoms): 275 s on 8 vCPUs (AMD EPYC 9755).", "relaxations with a learned potential, and not DFT (67 atoms): 1 s on one shared H100.", "r²SCAN+rVV10 rough relaxation of a proposed saddle across its mode in the DFT code, with the learned potential PET-MAD choosing the steps, 3 runs (67 atoms): 490 to 1,830 s each on 16 vCPUs (AMD EPYC, AMD EPYC 9755)."]}